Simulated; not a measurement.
{"formula": "TlCd(NO2)3", "space_group": "R3", "property": "large polarons", "method": {"name": "r²SCAN, by Fröhlich's model and Feynman's solution of it, from the band masses, the Born charges and the vibrations at Γ", "program": "dft", "known_error": "In our tests on six simple semiconductors and halides, the electrons' coupling lay within 20% of the value that follows from measurements in five (listed by Devreese, arXiv:cond-mat/0004497) and was half of it in CuCl (whose measured phonon we took from memory), and holes, edges of d or f bands and compounds of Pb, Bi or Po weren't tested."}, "notes": ["Spin–orbit coupling is left out. Where an edge is made of the levels of Tl, other than s levels, it can change that carrier's mass severalfold, and the other values change with the mass.", "Masses are in electron masses, at the polar phonons' energy from each band edge, and α is the Fröhlich coupling. The model leaves out short-range forces, which can trap a carrier whatever its α.", "Here k is in the reciprocal vectors of the cell that is given.", "The remaining notes are on the crystal's structure and ground state.", "The gap of an oxide of Zn, Cd, In or tetravalent Sn in r²SCAN is often half the real one.", "With spin–orbit coupling a gap in r²SCAN is usually too narrow, so it needn't be nearer the real one than the gap without."], "caution": "The crystal's structure or ground state is in some doubt; see the notes after the results.", "values": {"electron_frohlich_coupling": 9.03, "electron_polaron_binding_meV": null, "electron_polaron_mass_m_e": null, "hole_frohlich_coupling": 8.95, "hole_polaron_binding_meV": null, "hole_polaron_mass_m_e": null, "mean_longitudinal_polar_phonon_meV": 21}, "structure": {"cell": {"a": 7.615, "c": 9.151}, "sites": [["Tl", "3a", 0, 0, 0], ["Cd", "3a", 0, 0, 0.4758], ["N", "9b", 0.1699, 0.7814, 0.32], ["O", "9b", 0.0013, 0.7671, 0.2945], ["O", "9b", 0.1119, 0.3764, 0.4265]], "relaxed_in": "r²SCAN", "starting_structure": "a calculated one from the Materials Project"}, "ground_state": {"method": "r²SCAN", "program": "dft", "energy_above_hull_meV_per_atom": 106, "magnetic_order": "none"}, "notes_on_the_results": {"notes": ["ε∞ is 3.29 and ε₀ is 10.7, and 1/ε∞ − 1/ε₀, as a mean over directions, is 0.211. The longitudinal polar modes that screen most lie between 7 and 164 meV. One mean stands for them only roughly.", "Electrons, at a point near k = (0, 0, 0.3): the conductivity mass is 2.4, and α uses ⟨√m⟩² = 2.4. Summed over the polar modes, α is 9.03, and with a mean phonon of 21 meV the length √(ħ/2mω) is 8.6 Å. The polaron is bound by 248 meV, and its mass is 160. The polaron's binding and mass count as no value, since so strongly coupled a carrier may well trap itself and hop, which a large polaron's model doesn't describe. Another valley at the zone-boundary point k = (0, 1, 0.5), 0.15 eV further from the gap, is left out.", "Holes, at Γ: the conductivity mass is 2.0, and α uses ⟨√m⟩² = 2.3, over 2 bands. Summed over the polar modes, α is 8.95, and with a mean phonon of 21 meV the length √(ħ/2mω) is 8.7 Å. The polaron is bound by 245 meV, and its mass is 210. With the band's anisotropy, the coupling is taken to add to the polaron's mass as α = 9.90 would in a round band. The bands' mixing, which is left out, would make the polaron heavier. By direction and band, the masses run from about 0.80 to 13 or more, so one mass stands for them only roughly. The polaron's binding and mass count as no value, since so strongly coupled a carrier may well trap itself and hop, which a large polaron's model doesn't describe. At 0.59 Å⁻¹ from this edge the band is still within 0.01 eV of it, where even the heaviest fitted mass would put it 0.10 eV away. So the band is flatter along that way than the model takes it to be, or has another valley there, and these carriers' values are rough.", "The remaining notes are on the crystal's structure and ground state.", "Learned potentials relaxed some other structures of this formula and put them higher, and DFT didn't calculate them, so one may still be lower."]}, "run_times": {"this_property": ["r²SCAN DFPT Γ-point phonons, permittivity and Born charges with their ground state (11 atoms, 108 k-points, further k-points of its own for the field's response): 20 s on 16 vCPUs (AMD EPYC).", "r²SCAN single point with band energies (11 atoms, 54 k-points, bands at 133 k-points): 7 s on 16 vCPUs (AMD EPYC).", "r²SCAN single point with band energies, 4 runs (11 atoms, 54 k-points): from 5 s (bands at 3 k-points) to 31 s (bands at 77 k-points) on 4 vCPUs (Intel Xeon), summing to 47 s.", "Together these used 10 vCPU-minutes."]}}